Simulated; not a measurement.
{"formula": "LaCeAl2O6", "space_group": "R32", "property": "band gap", "method": {"name": "HSE06, without phonons or spin–orbit coupling", "program": "dft", "known_error": "We have no test on such magnets, and in our tests on 44 magnetic insulators of 3d metals HSE06 missed the measured gap by 0.7 eV on average."}, "notes": ["The remaining notes are on the crystal's structure and ground state.", "r²SCAN+U can choose the wrong magnetic order, or give one to a crystal that really has none."], "caution": "The crystal's structure or ground state is in some doubt; see the notes after the results.", "values": {"band_gap_eV": 3.59, "gap_type": "direct", "valence_top_at": "Γ", "conduction_bottom_at": "Γ", "least_direct_gap_eV": 3.59, "sizes_of_the_largest_moments_within_atomic_spheres_μB": {"Ce": 0.95}}, "structure": {"cell": {"a": 5.356, "c": 13.082}, "sites": [["La", "3a", 0, 0, 0], ["Ce", "3b", 0, 0, 0.5], ["Al", "6c", 0, 0, 0.2501], ["O", "9d", 0.5319, 0, 0], ["O", "9e", 0.4647, 0, 0.5]], "relaxed_in": "r²SCAN+U (U = 1 eV on Ce)", "starting_structure": "a calculated one from the Materials Project"}, "ground_state": {"method": "r²SCAN+U", "program": "dft", "energy_above_hull_meV_per_atom": 0, "band_gap_eV": 1.96, "magnetic_order": "ferromagnetic", "kind_of_order_is_decided_in_this_method": false}, "notes_on_the_results": {"notes": ["Both edges belong to the majority spin.", "The remaining notes are on the crystal's structure and ground state.", "The magnetic order is undecided, since the lowest states are too close to rank with confidence.", "An order of the f orbitals shifts atoms by up to 0.04 Å, which is averaged out in the structure that is given."]}, "run_times": {"this_property": ["HSE06 single point with band energies (10 atoms, 4×4×4 k-mesh, bands at 1 k-point, spin-polarised): 65 s on 16 vCPUs (AMD EPYC)."]}}